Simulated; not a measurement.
{"formula": "WOCl4", "space_group": "I4", "property": "a structure, formation energy and energy above competing phases from up to four learned potentials", "method": {"name": "a look by learned potentials, starting from the crystal as relaxed in r²SCAN+rVV10", "program": "UPET 0.3.1; MACE 0.3.16; ASE 3.30", "run_in": "the learned potential PET-MAD", "as_run": ["Learned potentials relaxed the crystal again, with its symmetry kept, so the structure and all values here come from their relaxations and not from DFT's. They give no moments and no gap. This is PET-MAD's structure."], "in_general": "Up to four learned potentials, and not DFT, relax the crystal, its elements and its likeliest competing phases: PET-MAD 1.6 and PET-OMATPES, which learned r²SCAN, and PET-OMat and MACE-MPA-0, which learned PBE. The first that suits it gives the values. None has dispersion or tells magnetic orders apart. For nine in ten dense, nonmagnetic crystals, volume was within 1% of r²SCAN's, and energy above competing phases within 25 meV per atom. ASE relaxes each structure, and our own scripts compare their energies. A gas is taken as a solid, with a fixed correction to r²SCAN's gas in the potentials that learned that functional.", "caveats": ["This crystal's bonds form no network in three dimensions. If its parts are held together only weakly, the volume can be far off, since the energy then changes little with the gaps between them and no potential has dispersion."]}, "notes": ["potential | learned from | space group | volume (Å³ per atom) | formation energy (eV per atom) | height above the lowest mixture (meV per atom) | height above the formula's lowest other listed structure (meV per atom)", "Fixed settings of the potentials' relaxations of a crystal and its competing phases, unless a run says otherwise: BFGS moves the atoms and the cell together, in steps of up to 0.15 Å, until the forces are under 0.003 eV/Å or ten energies in a row lie within 0.04 meV per atom. It stops after 300 steps, or fewer in a cell of over 20 atoms, and has then settled only if its energy moved by under 2 meV per atom in the last fifth of those steps."], "values": {"volume_in_a_learned_potential_at_its_own_relaxed_structure_in_Å³_per_atom": 25.33, "formation_energy_in_a_learned_potential_at_its_own_relaxed_structures_in_eV_per_atom": -1.392, "energy_above_competing_phases_in_a_learned_potential_at_its_own_relaxed_structures_in_meV_per_atom": -35}, "structure": {"cell": {"a": 8.429, "c": 3.901}, "sites": [["W", "2a", 0, 0, 0], ["O", "2a", 0, 0, 0.4438], ["Cl", "8c", 0.0705, 0.7396, 0.9256]], "relaxed_in": "r²SCAN+rVV10", "starting_structure": "a measured one from the Crystallography Open Database"}, "notes_on_the_results": {"notes": ["Learned potentials relaxed the crystal again, with its symmetry kept, so the structure and all values here come from their relaxations and not from DFT's. They give no moments and no gap. This is PET-MAD's structure.", "Relaxed WOCl₄: space group I4, 6 atoms in the primitive cell, 25.33 Å³ per atom, 3.73 g/cm³", "{\"group\": \"I4\", \"cell\": {\"a\": 8.758, \"c\": 3.962}, \"sites\": [[\"W\", \"2a\", 0, 0, 0], [\"O\", \"2a\", 0, 0, 0.4344], [\"Cl\", \"8c\", 0.0656, 0.7493, 0.9197]]}", "Neighbours: W has 2 O at 1.72 and 2.24 Å and 4 Cl at 2.29 Å [WO₂Cl₄ octahedron, uneven bonds, angles 82 to 98°]. O has 2 W at 1.72 and 2.24 Å (180° apart). Cl has 1 W at 2.29 Å. The shortest W–W distance is 3.96 Å.", "The strongest bonds, judged by their lengths, form chains, and the shortest contact between those is Cl–Cl at 3.76 Å.", "PET-MAD | r²SCAN | I4 | 25.33 | −1.392 | −35 | −32", "PET-OMATPES | r²SCAN | I4 | 25.55 | −1.361 | −26 | −46", "PET-OMat | PBE | I4/m | 30.08 | not given | not given | −65", "MACE-MPA-0 | PBE | I4 | 32.48 | not given | not given | 234", "Each potential's energies are on its own scale. It relaxed the elements too, and the listed phases that were likeliest to compete: 4 compounds of other formulas and one other structure of this formula. In PET-MAD the energy above these competing phases is −35 meV per atom, which is the height above the mixture.", "PET-OMat and MACE-MPA-0 learned the oxides and fluorides of W with a Hubbard U and the metal without, so those energies can't be compared. Given the above, the following numbers count as no result, and can be far off. PET-OMat gave a formation energy of −0.184 eV per atom and a height of 487 meV per atom above the lowest mixture. MACE-MPA-0 gave a formation energy of −0.147 eV per atom and a height of 518 meV per atom above the lowest mixture.", "In PET-MAD, the lowest mixture is 58% WCl₆ (from the Materials Project, space group P-3m1) and 42% WO₂Cl₂ (from the Materials Project, space group Pmc2_1), by atoms. In PET-OMATPES, it is 58% WCl₆ (from the Materials Project, space group R-3) and 42% WO₂Cl₂ (from the Materials Project, space group Pmc2_1), by atoms. In PET-OMat, it is 78% WCl₆ (from the Materials Project, space group R-3), 17% elemental O (based on a solid in space group C2/m) and 6% elemental W (space group Im-3m), by atoms. In MACE-MPA-0, it is 78% WCl₆ (from the Materials Project, space group R-3), 17% elemental O (based on a solid in space group Cmmm, relaxed from C2/m) and 6% elemental W (space group Im-3m), by atoms. In each potential, the formula's lowest other listed structure is WOCl₄ (structure by analogy, space group P-1).", "MACE-MPA-0's result depends on where it starts. Started again from the structure above, MACE-MPA-0 ends 20 meV per atom lower than in its row. It may have left that structure, so neither value need be that structure's energy. This crystal's bonds form no network in three dimensions. If its parts are held together only weakly, the volume can be far off, since the energy then changes little with the gaps between them and no potential has dispersion.", "Relaxing the crystal took 20 steps in PET-MAD, 17 steps in PET-OMATPES (from PET-MAD's result), 24 steps in PET-OMat and 41 steps in MACE-MPA-0."]}, "run_times": {"this_calculation": ["The learned potentials MACE-MPA-0, PET-MAD, PET-OMat and PET-OMATPES, relaxation in each, 12 runs: from 26 s (1 atom) to 78 s (12 atoms) on 4 vCPUs (AMD EPYC), summing to 7.6 min."]}}